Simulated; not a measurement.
{"material": "amorphous Sc₂O₃", "defect": "Mg in place of Sc", "method": "These results are calculated by density functional theory, in the hybrid HSE06 unless a key names another functional. The film is modelled by 6 periodic cells, with no surface, which were chosen from 11 for a low energy and a wide gap. First the learned potential PET-MAD-S 1.6 quenched them from the melt at about 300 K/ps, with springs to keep hot anions from pairing. r²SCAN then aged each by keeping whichever of over 100 local disturbances lowered it, and r²SCAN+rVV10 relaxed it to zero stress. Plain r²SCAN then relaxed its atoms once more. Each site is a random Sc atom of a cell. The film only relaxes about the defect, and isn't melted or annealed with it, so an impurity that was there during growth may be bonded otherwise. Our plane-wave PAW DFT code relaxed each charge at fixed volume and spin, first in r²SCAN (500 eV) from distorted starts and from the neighbouring charges' structures, and then in HSE06 (450 eV) from the best of those, at Γ. Spin–orbit coupling and zero-point motion are left out. Charged cells have Kumagai and Oba's correction, and vertical levels that of Gake et al., both in our own code, with the film's dielectric constants from perturbation theory in r²SCAN, at Γ in one to three of its cells.", "known_error": "In our tests, mostly on vacancies, H and main-group guests in oxides and nitrides, a site's thermodynamic level in HSE06 moved by 0.05 eV in VASP at the same structures (root mean square), by 0.2 in a cell four times as large, and by 0.2 with 60% more starts, which moved a mean of six sites by 0.1. Most hardly moved, and a few by 1 eV or more. Those starts moved HSE06's vertical levels by 0.4 eV, and formation energies in both HSE06 and r²SCAN by 0.2, apart from two sites in Si₃N₄. Where we compared them, HSE06's gaps of such cells lay from about 1.5 eV under measured ones (SiO₂ and AlN) to about 1 over (Nb₂O₅), so whether a level near an edge is in a real film's gap isn't settled.", "check_against_measurements": "In HSE06, eleven vertical levels in amorphous oxides were 0.9 eV from measured absorption, photoemission and detrapping energies (root mean square), which misses our bar of 0.6, though an absorption also has the attraction that these leave out. The error in a change was 1.2 eV, against 2.1 for predicting none. HSE06's thermodynamic levels in two silicate glasses failed against redox potentials in melts: under 80% of pairs were in order, and changes were worse than predicting none. A melt compensates each charge and these cells don't, and the errors follow the defect's charge, by about 1 eV for each unit.", "definitions": "A level is the Fermi level at which two relaxed charges are equal in energy, whatever barrier lies between them. A vertical level keeps the atoms of its first charge, and has no attraction between electron and hole. Each method's edges are its own highest filled and lowest empty levels of the same cell with nothing added. They can be tail states, and they and the film's own traps can lie on the miscoordinated atoms that a fast quench leaves. U is the level at which a charge gains an electron less that at which it loses one. It is given only at sites where every carrier is on or beside the defect, and the spin on the Mg changes in both steps with no bond between anions made or broken, so its mean needn't be the difference of the mean levels. A carrier counts as spread if under about half of it lies in a sphere of 15 atoms' volume. So small a cell can't hold a shallow, hydrogen-like state. A state with no unpaired electron is spin-restricted. Each method has its own state of each charge, which is the lowest that it found, except that one with a spread carrier has to be 0.7 eV lower to count, and one with a carrier trapped elsewhere 0.5 eV. Charges that weren't tried can be lower, as the film itself can trap further carriers. A bond is any contact within 0.45 Å of the covalent radii's sum that no third atom bridges at over 80°. Formation energies have the Fermi level at the method's own valence edge, and exchange atoms with hcp Mg and hcp Sc. They leave out what the glass itself gained, where undoing the defect shows a gain. If the Mg held all the change, its formal valence would be the charge plus 3. An atom's spin or share is that in its Voronoi cell.", "charges_tried": ["0", "−1"], "site": "1 of 6", "place_angstrom": [9.91, 3.48, 7.35], "bonds_of_the_Sc_that_was_there_in_r2scan": "O at 1.96, O at 2.00, O at 2.03, O at 2.07, O at 2.10 Å", "the_host_cells_atoms_by_number_of_bonds_in_r2scan": {"O": {"3": 4, "4": 51, "5": 8}, "Sc": {"5": 5, "6": 28, "7": 9}}, "structure_before_relaxing_made_from_the_r2scan_host": {"lattice_angstrom": [[10.587, -0.174, -0.213], [-0.176, 10.63, -0.289], [-0.214, -0.291, 10.99]], "positions_angstrom": {"O1": [7.48, 3.01, 3.2], "O2": [3.32, 0.96, 7.5], "O3": [-0.55, 3.0, 2.89], "O4": [5.88, 6.0, 7.72], "O5": [9.11, 4.94, 4.16], "O6": [10.63, 7.21, -0.68], "O7": [1.96, 3.74, 3.18], "O8": [6.01, 0.62, 4.4], "O9": [0.87, 6.06, 4.44], "O10": [5.99, 0.37, 7.21], "O11": [0.23, 1.88, 7.98], "O12": [7.01, 1.21, 1.12], "O13": [8.42, 7.66, 8.18], "O14": [2.43, 4.16, 0.59], "O15": [3.97, 6.04, 3.98], "O16": [9.09, 2.67, 5.72], "O17": [1.48, 0.94, 2.59], "O18": [4.4, 0.67, 1.98], "O19": [3.49, 9.2, 10.51], "O20": [4.55, 3.31, 3.71], "O21": [0.5, -0.66, 5.64], "O22": [2.6, 6.56, 9.96], "O23": [5.33, 4.01, 9.64], "O24": [2.89, 8.97, 2.22], "O25": [9.31, 7.38, 5.75], "O26": [5.19, 6.77, 10.14], "O27": [-0.22, 4.79, 1.1], "O28": [3.44, 3.02, 5.84], "O29": [7.9, 5.2, 9.62], "O30": [2.44, 8.06, 5.37], "O31": [6.29, 8.31, 6.71], "O32": [7.9, 6.44, 2.11], "O33": [9.21, 9.9, 1.28], "O34": [9.3, -0.58, 9.27], "O35": [10.46, 4.31, 9.16], "O36": [2.51, 6.45, 1.64], "O37": [7.63, 8.29, 3.86], "O38": [5.74, 8.94, 1.67], "O39": [5.2, 6.13, 1.6], "O40": [1.0, 9.9, 7.99], "O41": [2.87, 3.74, 8.76], "O42": [10.04, 1.95, 0.08], "O43": [3.47, 8.77, 7.67], "O44": [2.17, 1.66, -0.06], "O45": [3.41, 0.31, 4.92], "O46": [8.41, 10.31, 6.4], "O47": [7.67, 4.02, 0.64], "O48": [0.85, 4.42, 6.59], "O49": [7.68, 2.36, 9.05], "O50": [4.76, 1.13, 10.14], "O51": [6.19, 9.74, 9.3], "O52": [3.43, 5.86, 6.79], "O53": [4.94, 3.3, 1.1], "O54": [5.1, 8.5, 4.46], "O55": [0.17, 8.19, 3.0], "O56": [0.59, 7.31, 7.88], "O57": [0.76, 9.56, 10.6], "O58": [7.57, 7.7, 10.86], "O59": [9.23, 0.4, 3.84], "O60": [1.06, 2.11, 5.28], "O61": [6.05, 3.31, 6.33], "O62": [6.46, 5.66, 4.92], "O63": [8.41, 4.9, 7.05], "Sc64": [0.43, 0.69, 9.72], "Sc65": [6.79, 9.69, 5.19], "Sc66": [2.12, 2.69, 7.25], "Sc67": [1.84, 8.38, 9.21], "Sc68": [9.62, 8.96, -0.51], "Sc69": [0.35, 4.0, 4.53], "Sc70": [4.34, 7.64, 6.19], "Sc71": [6.87, 6.0, 0.25], "Sc72": [2.42, 10.6, 0.84], "Sc73": [9.07, 3.46, 10.37], "Sc74": [7.63, 3.8, 5.05], "Sc75": [2.07, 7.37, 3.38], "Sc76": [7.68, 0.33, 8.44], "Sc77": [1.48, 6.38, 6.34], "Sc78": [4.59, -0.18, 8.61], "Sc79": [3.7, 4.7, 2.22], "Sc80": [9.48, 6.92, 3.88], "Sc81": [7.75, 8.57, 1.82], "Sc82": [3.38, 2.72, 10.42], "Sc83": [4.92, 1.54, 5.99], "Sc84": [3.99, 7.6, 0.64], "Sc85": [2.63, 2.05, 4.07], "Sc86": [4.37, 9.93, 3.23], "Sc87": [5.88, 6.88, 3.39], "Sc88": [9.96, 0.89, 5.66], "Sc89": [6.76, 4.19, 8.17], "Sc90": [5.75, 2.14, 2.66], "Sc91": [8.86, 1.32, 2.06], "Sc92": [9.84, 8.84, 7.05], "Sc93": [1.0, 2.92, 1.47], "Sc94": [9.56, 6.1, 8.72], "Sc95": [1.3, 5.83, 0.1], "Sc96": [4.56, 4.62, 5.35], "Sc97": [8.75, 4.43, 2.25], "Sc98": [5.46, 10.43, 0.2], "Sc99": [2.15, 9.95, 6.21], "Sc100": [6.19, 2.47, 10.73], "Sc101": [4.03, 5.48, 8.83], "Sc102": [7.51, 6.69, 6.39], "Sc103": [6.52, 7.75, 8.96], "Sc104": [0.09, 10.14, 3.21], "Mg105": [9.91, 3.48, 7.35]}}, "gap_in_hse06_ev": 5.59, "gap_in_r2scan_ev": 4.3, "levels": [{"charges": "0/−1", "above_valence_edge_in_hse06_ev": 0.9, "below_conduction_edge_in_hse06_ev": 4.69, "above_valence_edge_in_r2scan_ev": 0.24, "notes_on_hse06": ["Here a carrier lies mainly on the film's atoms beyond the defect's first neighbours at charge 0, in a trap that the film has anyway or that the defect made."]}], "gained_by_the_glass_itself_in_hse06_ev": 0.02, "states_in_hse06": [{"charge": "0", "unpaired_electrons": 1, "carriers": "some trapped elsewhere in the film", "lowest_of_the_charges_tried_at_fermi_levels": "below 0.90 eV", "formation_energy_in_r2scan_ev": 4.03, "bonds_of_the_added_Mg": "O at 1.96, O at 1.97, O at 2.04, O at 2.04, O at 2.09 Å", "atoms_with_most_spin": [{"atom": "O6", "spin": 0.83, "from_the_added_atom_angstrom": 4.6, "bonds": "Sc at 2.13, Sc at 2.18, Sc at 2.23 Å"}], "other_minima": [{"uncorrected_energy_over_this_in_hse06_ev": 0.35, "unpaired_electrons": 1}, {"uncorrected_energy_over_this_in_hse06_ev": 0.5, "unpaired_electrons": 1, "carriers": "on or beside the defect"}], "unpaired_electrons_tried_in_either_method": [1], "starts": {"HSE06": 3, "r²SCAN": 9}, "largest_force_ev_per_angstrom": 0.035, "relaxed_positions_of_atoms_that_moved_over_0.15_angstrom": {"O6": [10.47, 7.17, -0.52], "O33": [9.11, 9.96, 1.38], "O42": [10.2, 2.04, -0.18], "O57": [0.75, 9.35, 10.61], "O59": [9.1, 0.33, 4.08], "Sc68": [9.55, 9.1, -0.44], "Sc88": [9.99, 0.96, 5.84], "Sc91": [8.57, 1.33, 2.47]}}, {"charge": "−1", "unpaired_electrons": 0, "lowest_of_the_charges_tried_at_fermi_levels": "above 0.90 eV", "formation_energy_in_r2scan_ev": 4.28, "correction_included_in_hse06_ev": 0.17, "bonds_of_the_added_Mg": "O at 1.96, O at 1.98, O at 2.02, O at 2.06, O at 2.08 Å", "unpaired_electrons_tried_in_either_method": [0], "starts": {"HSE06": 1, "r²SCAN": 7}, "largest_force_ev_per_angstrom": 0.036, "relaxed_positions_of_atoms_that_moved_over_0.15_angstrom": {"O16": [9.23, 2.77, 5.68], "O42": [10.18, 2.03, -0.13], "O59": [9.15, 0.37, 4.04], "Sc88": [10.01, 0.97, 5.84], "Sc91": [8.65, 1.33, 2.39]}}]}